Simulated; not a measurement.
{"material": "amorphous AlBN₂ on InGaAs₂", "family": "amorphous insulators on silicon, germanium and other cubic channels", "design": {"channel": "InGaAs2", "host": "B", "guest": "Al", "share": 0.5, "nitrogen": 1}, "what": "one periodic stack of amorphous AlBN₂ and InGaAs₂(001), with two interfaces", "formula": "Al53Ga24In24As40B53N114", "method": "A stack is periodic, with two abrupt interfaces on InGaAs₂(001), and has no native oxide, interlayer, hydrogen or fixed charge. Both of the channel's faces end in Ga and In. The insulator has just enough extra anions to take the electrons of the faces' cut bonds. The channel is an unstrained, ordered cell of eight atoms, and not a random alloy. The insulator was melted and quenched between the faces by the learned potential PET-MAD, with every mass set to 25 u, under restraints that keep the channel whole, its back bonds free of anions, the anions apart and the film unpolarised. Then r²SCAN relaxed it for up to about eight steps at one k-point, with the channel's inner planes held, and lined up the two sides by the potentials at their atoms. The insulator's edges are medians over 6 cells of the glass alone, which PET-MAD quenched and r²SCAN relaxed. They are from PBE0 with 1/ε∞ of exact exchange, in one snapshot of PET-MAD's zero-point and 300 K vibrations. The channel's edges are HSE06's at r²SCAN's lattice, with the valence edge raised as spin–orbit coupling raises r²SCAN's. The code is our DFT code, but for the channel's lattice and spin–orbit shift and the glass's ε∞, which are VASP's.", "check_against_measurements": {"summary": "This method failed its check, against internal photoemission from one group on 12 channels and photoemission from seven groups on silicon. Between channels, a change in the insulator's conduction edge over the channel's valence edge was 0.68 eV off (root mean square), where 0.5 was allowed and predicting no change gives 0.70. A change of insulator was 0.69 eV off for electrons, against 0.64, and 0.87 for holes, against 0.92. Without silica, both were about twice as far off as predicting no change. Against internal photoemission, the conduction edges of insulators other than silica lay 0.5 eV too low on silicon, on average, and 0.5 eV too high on germanium. Barriers for holes were 0.7 eV too high on average, and Al₂O₃'s and HfO₂'s on silicon 0.9 to 2.3 eV too high. Nine of the alloy channels weren't compared, SiGe among them. The channel's gap, which the barrier for electrons subtracts, is unchecked, as are the density, the permittivity and the bonds.", "properties": {}}, "caveats": ["The potential feels no long-range field, and it sets where the ions near the interface end up, and so the interface's dipole. Melting eight pairs again in r²SCAN moved their mean barriers by up to 0.7 eV, and the standard errors leave that out.", "A stack has a gap if r²SCAN gives it over 0.3 eV at its one k-point. The others are averaged in, and the mean is unsound if they are the majority.", "By our own rule, a cell is partly crystallised if its cations' strongest Bragg peak is over half a perfect crystal's. Glassy ones have 0.15 to 0.4 of it, and some lie between.", "The hybrid's gaps of these glasses can miss those of real films by about 2 eV either way. Silica's is 9.9 eV against a measured 8.9 (Afanas'ev and Stesmans, 2000)."], "this_stack": {"electron_barrier_ev": null, "hole_barrier_ev": null, "r2scan_gap_at_one_k_point_ev": 0.051}, "mean_of_all_stacks": {"electron_barrier_ev": null, "hole_barrier_ev": null, "percent_with_a_gap": 40.0}, "partly_crystallised": false, "strongest_bragg_peak_of_the_cations": 0.154, "mean_atom_of_the_channel_faces": {"bonds_to_insulator_anions": 1.812, "bonds_to_insulator_cations": 0.25, "bonds_along_the_face": 0.0, "share_with_under_four_bonds": 0.25}, "largest_force_left_ev_angstrom": 0.185, "quench_ps": 13.8, "structure_from_learned_potential": {"lattice_angstrom": [[11.782, 0.0, 0.0], [0.0, 11.782, 0.0], [0.0, 0.0, 35.261]], "sites_fractional": [["Ga", 0.0463, 0.024, 0.4253], ["In", 0.2609, 0.2554, 0.4145], ["Ga", 0.0157, 0.4619, 0.4196], ["In", 0.2545, 0.7613, 0.4259], ["Ga", 0.519, 0.0008, 0.4093], ["In", 0.788, 0.2594, 0.4099], ["Ga", 0.4921, 0.4675, 0.4161], ["In", 0.7928, 0.7472, 0.4194], ["As", 0.1291, 0.3724, 0.37], ["As", 0.3899, 0.12, 0.3728], ["As", 0.1328, 0.8844, 0.378], ["As", 0.3825, 0.6216, 0.3813], ["As", 0.6286, 0.3742, 0.3748], ["As", 0.8987, 0.1048, 0.3755], ["As", 0.6315, 0.8545, 0.3794], ["As", 0.9051, 0.6083, 0.3783], ["Ga", 0.001, 0.2456, 0.3336], ["In", 0.2515, 0.0006, 0.3318], ["Ga", 0.0096, 0.7556, 0.3362], ["In", 0.2574, 0.5098, 0.3329], ["Ga", 0.5044, 0.251, 0.3335], ["In", 0.7503, 0.9968, 0.3341], ["Ga", 0.4965, 0.7405, 0.336], ["In", 0.7575, 0.5072, 0.3333], ["As", 0.1151, 0.125, 0.2924], ["As", 0.385, 0.375, 0.2924], ["As", 0.1151, 0.625, 0.2924], ["As", 0.385, 0.875, 0.2924], ["As", 0.6151, 0.125, 0.2924], ["As", 0.885, 0.375, 0.2924], ["As", 0.6151, 0.625, 0.2924], ["As", 0.885, 0.875, 0.2924], ["Ga", 0.0, 0.0, 0.2506], ["In", 0.25, 0.25, 0.2506], ["Ga", 0.0, 0.5, 0.2506], ["In", 0.25, 0.75, 0.2506], ["Ga", 0.5, 0.0, 0.2506], ["In", 0.75, 0.25, 0.2506], ["Ga", 0.5, 0.5, 0.2506], ["In", 0.75, 0.75, 0.2506], ["As", 0.1151, 0.375, 0.2088], ["As", 0.385, 0.125, 0.2088], ["As", 0.1151, 0.875, 0.2088], ["As", 0.385, 0.625, 0.2088], ["As", 0.6151, 0.375, 0.2088], ["As", 0.885, 0.125, 0.2088], ["As", 0.6151, 0.875, 0.2088], ["As", 0.885, 0.625, 0.2088], ["Ga", 0.0, 0.25, 0.1671], ["In", 0.25, 0.0, 0.1671], ["Ga", 0.0, 0.75, 0.1671], ["In", 0.25, 0.5, 0.1671], ["Ga", 0.5, 0.25, 0.1671], ["In", 0.75, 0.0, 0.1671], ["Ga", 0.5, 0.75, 0.1671], ["In", 0.75, 0.5, 0.1671], ["As", 0.1151, 0.125, 0.1253], ["As", 0.385, 0.375, 0.1253], ["As", 0.1151, 0.625, 0.1253], ["As", 0.385, 0.875, 0.1253], ["As", 0.6151, 0.125, 0.1253], ["As", 0.885, 0.375, 0.1253], ["As", 0.6151, 0.625, 0.1253], ["As", 0.885, 0.875, 0.1253], ["Ga", 0.9968, 0.0026, 0.0852], ["In", 0.2474, 0.2567, 0.0814], ["Ga", 0.0033, 0.4968, 0.0841], ["In", 0.2568, 0.7481, 0.0819], ["Ga", 0.4917, 0.0002, 0.0814], ["In", 0.7494, 0.2486, 0.0838], ["Ga", 0.4895, 0.5049, 0.0841], ["In", 0.737, 0.7663, 0.0851], ["As", 0.1072, 0.3751, 0.0381], ["As", 0.3799, 0.1265, 0.0341], ["As", 0.1093, 0.8759, 0.044], ["As", 0.3925, 0.623, 0.0362], ["As", 0.5976, 0.3716, 0.0434], ["As", 0.8769, 0.1174, 0.0409], ["As", 0.6083, 0.8773, 0.0364], ["As", 0.8732, 0.6329, 0.0489], ["Ga", 0.9343, 0.2855, 0.0027], ["In", 0.1898, 0.043, 0.0013], ["Ga", 0.9974, 0.7273, 0.0063], ["In", 0.2332, 0.5154, 0.9971], ["Ga", 0.5475, 0.2145, 0.0003], ["In", 0.7327, 0.0103, 0.9944], ["Ga", 0.5243, 0.7386, 0.9912], ["In", 0.7442, 0.4978, 0.0113], ["Al", 0.918, 0.2496, 0.7055], ["N", 0.2493, 0.645, 0.6676], ["N", 0.36, 0.1054, 0.7583], ["B", 0.6389, 0.2851, 0.5293], ["B", 0.4895, 0.0331, 0.8552], ["B", 0.316, 0.2219, 0.7442], ["N", 0.7172, 0.0734, 0.6615], ["Al", 0.8663, 0.9083, 0.4922], ["Al", 0.9294, 0.0635, 0.8716], ["Al", 0.7991, 0.9948, 0.7847], ["B", 0.955, 0.8234, 0.7752], ["N", 0.3767, 0.3996, 0.86], ["N", 0.9104, 0.2312, 0.9504], ["N", 0.927, 0.9326, 0.7565], ["Al", 0.723, 0.1401, 0.7154], ["N", 0.1044, 0.1718, 0.4407], ["N", 0.5992, 0.036, 0.8372], ["N", 0.6732, 0.0822, 0.7659], ["N", 0.4584, 0.7756, 0.6621], ["N", 0.016, 0.7703, 0.6625], ["B", 0.726, 0.6323, 0.6946], ["B", 0.274, 0.0267, 0.7734], ["Al", 0.0398, 0.3358, 0.8657], ["N", 0.4833, 0.0771, 0.5555], ["Al", 0.4399, 0.4085, 0.4857], ["N", 0.5516, 0.4716, 0.5989], ["B", 0.2554, 0.8129, 0.5818], ["N", 0.597, 0.7917, 0.5874], ["N", 0.2608, 0.268, 0.8238], ["B", 0.0727, 0.3506, 0.5833], ["Al", 0.0067, 0.6407, 0.804], ["N", 0.3989, 0.0991, 0.4923], ["N", 0.8167, 0.6781, 0.9124], ["Al", 0.5172, 0.0978, 0.7512], ["B", 0.878, 0.8914, 0.575], ["B", 0.2156, 0.1839, 0.5845], ["N", 0.4154, 0.3261, 0.4399], ["N", 0.4882, 0.4972, 0.7877], ["N", 0.4167, 0.5202, 0.9245], ["N", 0.8308, 0.5118, 0.8392], ["N", 0.7743, 0.3815, 0.6385], ["Al", 0.0582, 0.8179, 0.8575], ["B", 0.6802, 0.4216, 0.8863], ["Al", 0.6013, 0.7448, 0.6433], ["N", 0.0786, 0.631, 0.6008], ["Al", 0.5588, 0.1049, 0.6583], ["Al", 0.7856, 0.0807, 0.6121], ["Al", 0.939, 0.5651, 0.5963], ["N", 0.3931, 0.3126, 0.7327], ["B", 0.2984, 0.7231, 0.876], ["Al", 0.1003, 0.5765, 0.5543], ["Al", 0.0767, 0.936, 0.9334], ["N", 0.7337, 0.3567, 0.9114], ["B", 0.1835, 0.9865, 0.6187], ["Al", 0.205, 0.7984, 0.8028], ["Al", 0.3832, 0.6772, 0.6943], ["N", 0.8758, 0.4249, 0.9853], ["Al", 0.1659, 0.3836, 0.7209], ["N", 0.5245, 0.5223, 0.4648], ["Al", 0.8817, 0.8202, 0.9234], ["Al", 0.0394, 0.1529, 0.6289], ["B", 0.7459, 0.3828, 0.7411], ["N", 0.9829, 0.9164, 0.8905], ["B", 0.347, 0.1293, 0.8918], ["B", 0.4568, 0.0082, 0.5232], ["N", 0.8572, 0.9322, 0.6868], ["N", 0.5401, 0.2836, 0.8069], ["Al", 0.9029, 0.5797, 0.879], ["B", 0.878, 0.3138, 0.6223], ["N", 0.1435, 0.412, 0.554], ["N", 0.6372, 0.6, 0.6631], ["B", 0.3776, 0.0207, 0.4656], ["B", 0.3098, 0.8077, 0.9505], ["N", 0.3322, 0.7536, 0.4831], ["B", 0.717, 0.6729, 0.9311], ["N", 0.2337, 0.5032, 0.7467], ["Al", 0.8774, 0.3875, 0.9358], ["N", 0.8876, 0.763, 0.4699], ["N", 0.8809, 0.1132, 0.7263], ["N", 0.0022, 0.9312, 0.4651], ["N", 0.1073, 0.2362, 0.5929], ["N", 0.7295, 0.6301, 0.5172], ["N", 0.1067, 0.6394, 0.9711], ["N", 0.4666, 0.5447, 0.707], ["N", 0.8503, 0.8223, 0.5449], ["Al", 0.413, 0.2559, 0.835], ["N", 0.1776, 0.64, 0.8021], ["N", 0.504, 0.618, 0.544], ["Al", 0.1483, 0.2217, 0.7921], ["N", 0.464, 0.8911, 0.5159], ["B", 0.0192, 0.2478, 0.4413], ["Al", 0.8789, 0.682, 0.5132], ["Al", 0.1593, 0.5803, 0.8516], ["N", 0.0306, 0.1876, 0.8926], ["N", 0.1598, 0.4289, 0.857], ["N", 0.6942, 0.6502, 0.8115], ["N", 0.7909, 0.0927, 0.8971], ["N", 0.3053, 0.2219, 0.9156], ["B", 0.109, 0.7549, 0.9571], ["N", 0.0518, 0.8476, 0.8051], ["N", 0.9527, 0.2519, 0.6545], ["N", 0.9155, 0.0733, 0.8192], ["B", 0.7632, 0.2531, 0.5638], ["B", 0.3004, 0.5475, 0.9203], ["B", 0.5586, 0.5163, 0.6824], ["N", 0.998, 0.814, 0.9586], ["B", 0.1182, 0.6268, 0.4731], ["N", 0.7496, 0.9933, 0.4814], ["N", 0.1048, 0.5132, 0.4598], ["N", 0.7901, 0.2494, 0.8174], ["N", 0.8397, 0.6439, 0.6822], ["N", 0.8332, 0.2236, 0.5946], ["B", 0.2149, 0.5363, 0.6674], ["N", 0.2273, 0.4583, 0.9384], ["Al", 0.7226, 0.7165, 0.5641], ["Al", 0.379, 0.4597, 0.7468], ["B", 0.6441, 0.9251, 0.8328], ["N", 0.9955, 0.2819, 0.8164], ["N", 0.7691, 0.915, 0.9424], ["Al", 0.5364, 0.3066, 0.7159], ["N", 0.9086, 0.7167, 0.7742], ["N", 0.7834, 0.5926, 0.5908], ["N", 0.9746, 0.4056, 0.606], ["B", 0.72, 0.3596, 0.6731], ["B", 0.61, 0.0847, 0.5635], ["N", 0.0345, 0.5141, 0.7735], ["N", 0.2955, 0.2515, 0.5626], ["N", 0.2086, 0.8604, 0.6122], ["N", 0.6324, 0.3788, 0.7527], ["B", 0.2742, 0.7115, 0.5161], ["B", 0.6489, 0.8991, 0.6051], ["N", 0.5946, 0.8182, 0.847], ["B", 0.4467, 0.885, 0.6541], ["Al", 0.8619, 0.3869, 0.8089], ["N", 0.1988, 0.8386, 0.9487], ["N", 0.6285, 0.4975, 0.8618], ["N", 0.442, 0.1376, 0.8678], ["N", 0.414, 0.7706, 0.9526], ["N", 0.2991, 0.8968, 0.7744], ["Al", 0.7497, 0.2081, 0.9308], ["Al", 0.0318, 0.0001, 0.7908], ["Al", 0.3436, 0.3727, 0.9122], ["N", 0.091, 0.0161, 0.6426], ["N", 0.3098, 0.7555, 0.5546], ["Al", 0.4159, 0.2097, 0.5341], ["B", 0.7161, 0.5559, 0.837], ["B", 0.5212, 0.5418, 0.5714], ["N", 0.5317, 0.2925, 0.5082], ["B", 0.0015, 0.1711, 0.9337], ["B", 0.2596, 0.3697, 0.8443], ["N", 0.9364, 0.3269, 0.4392], ["B", 0.6812, 0.7677, 0.8219], ["N", 0.9466, 0.5632, 0.5384], ["Al", 0.4782, 0.5028, 0.8416], ["N", 0.4526, 0.9919, 0.6441], ["N", 0.0019, 0.386, 0.7152], ["N", 0.6659, 0.0069, 0.5872], ["N", 0.086, 0.0854, 0.9509], ["N", 0.5914, 0.3951, 0.6745], ["N", 0.8966, 0.9596, 0.604], ["B", 0.3711, 0.8217, 0.7587], ["Al", 0.9721, 0.9155, 0.651], ["B", 0.3029, 0.9311, 0.8695], ["N", 0.1818, 0.6289, 0.512], ["Al", 0.0984, 0.536, 0.9274], ["N", 0.617, 0.6688, 0.9492], ["B", 0.1556, 0.5486, 0.7722], ["N", 0.3126, 0.3961, 0.5126], ["B", 0.0056, 0.8089, 0.4606], ["N", 0.6826, 0.6427, 0.7317], ["N", 0.5628, 0.1576, 0.7067], ["N", 0.196, 0.2494, 0.7433], ["N", 0.3936, 0.924, 0.4468], ["Al", 0.4056, 0.0879, 0.6055], ["Al", 0.1407, 0.7223, 0.6364], ["Al", 0.7983, 0.5006, 0.5429], ["B", 0.4796, 0.8157, 0.8578], ["Al", 0.7885, 0.6241, 0.7681], ["N", 0.2516, 0.0728, 0.5982], ["N", 0.6037, 0.1133, 0.4405], ["B", 0.9614, 0.4541, 0.7474], ["B", 0.9261, 0.7093, 0.6745], ["Al", 0.1831, 0.4649, 0.5005], ["N", 0.4249, 0.7329, 0.7446], ["Al", 0.5908, 0.5947, 0.5013], ["N", 0.4234, 0.9252, 0.8602], ["N", 0.6547, 0.1577, 0.9688], ["N", 0.8373, 0.4524, 0.7595], ["B", 0.7713, 0.0011, 0.918], ["N", 0.0205, 0.6636, 0.8588], ["N", 0.2637, 0.0294, 0.8891], ["Al", 0.1753, 0.1416, 0.9091], ["N", 0.1671, 0.0643, 0.7879], ["N", 0.67, 0.1816, 0.5489], ["Al", 0.533, 0.3448, 0.6275], ["B", 0.6798, 0.0534, 0.4625], ["B", 0.5572, 0.3845, 0.7846], ["Al", 0.504, 0.2127, 0.4617], ["B", 0.8937, 0.9928, 0.7208], ["B", 0.7544, 0.9545, 0.6658], ["N", 0.2316, 0.8227, 0.8595], ["N", 0.2384, 0.6313, 0.8963], ["Al", 0.4816, 0.6573, 0.9188], ["N", 0.9769, 0.4599, 0.9046], ["B", 0.8988, 0.1987, 0.8165], ["N", 0.4953, 0.2042, 0.6231], ["N", 0.1776, 0.4299, 0.6681], ["N", 0.737, 0.8757, 0.8112], ["B", 0.2547, 0.3543, 0.5459], ["Al", 0.4718, 0.7734, 0.5539], ["Al", 0.5411, 0.618, 0.7514], ["N", 0.6947, 0.8694, 0.6421], ["N", 0.0934, 0.7299, 0.4545], ["Al", 0.6548, 0.1735, 0.8112], ["B", 0.4026, 0.8488, 0.4829], ["Al", 0.0292, 0.3923, 0.6595], ["Al", 0.699, 0.5119, 0.6234], ["N", 0.4216, 0.7115, 0.8712], ["N", 0.7685, 0.3087, 0.707], ["N", 0.7354, 0.3578, 0.5408]]}, "structure_after_r2scan": {"lattice_angstrom": [[11.782, 0.0, 0.0], [0.0, 11.782, 0.0], [0.0, 0.0, 35.261]], "sites_fractional": [["Ga", 0.0392, 0.0251, 0.4268], ["In", 0.2548, 0.2571, 0.416], ["Ga", 0.0065, 0.4649, 0.4193], ["In", 0.2493, 0.7623, 0.4268], ["Ga", 0.5119, 0.0033, 0.4102], ["In", 0.7791, 0.2562, 0.4098], ["Ga", 0.4847, 0.4657, 0.4176], ["In", 0.7815, 0.7475, 0.421], ["As", 0.1245, 0.3725, 0.3705], ["As", 0.3848, 0.1226, 0.3733], ["As", 0.128, 0.8854, 0.3789], ["As", 0.3797, 0.6224, 0.382], ["As", 0.6236, 0.3746, 0.3753], ["As", 0.8951, 0.1048, 0.3753], ["As", 0.6244, 0.8566, 0.3796], ["As", 0.9002, 0.6125, 0.3789], ["Ga", 0.9993, 0.245, 0.3339], ["In", 0.2498, 0.9992, 0.3324], ["Ga", 0.0087, 0.7558, 0.3367], ["In", 0.2561, 0.5086, 0.3336], ["Ga", 0.5026, 0.2505, 0.3339], ["In", 0.7476, 0.9948, 0.3345], ["Ga", 0.4935, 0.7399, 0.3361], ["In", 0.7561, 0.5063, 0.334], ["As", 0.1151, 0.125, 0.2924], ["As", 0.385, 0.375, 0.2924], ["As", 0.1151, 0.625, 0.2924], ["As", 0.385, 0.875, 0.2924], ["As", 0.6151, 0.125, 0.2924], ["As", 0.885, 0.375, 0.2924], ["As", 0.6151, 0.625, 0.2924], ["As", 0.885, 0.875, 0.2924], ["Ga", 0.0, 0.0, 0.2506], ["In", 0.25, 0.25, 0.2506], ["Ga", 0.0, 0.5, 0.2506], ["In", 0.25, 0.75, 0.2506], ["Ga", 0.5, 0.0, 0.2506], ["In", 0.75, 0.25, 0.2506], ["Ga", 0.5, 0.5, 0.2506], ["In", 0.75, 0.75, 0.2506], ["As", 0.1151, 0.375, 0.2088], ["As", 0.385, 0.125, 0.2088], ["As", 0.1151, 0.875, 0.2088], ["As", 0.385, 0.625, 0.2088], ["As", 0.6151, 0.375, 0.2088], ["As", 0.885, 0.125, 0.2088], ["As", 0.6151, 0.875, 0.2088], ["As", 0.885, 0.625, 0.2088], ["Ga", 0.0, 0.25, 0.1671], ["In", 0.25, 0.0, 0.1671], ["Ga", 0.0, 0.75, 0.1671], ["In", 0.25, 0.5, 0.1671], ["Ga", 0.5, 0.25, 0.1671], ["In", 0.75, 0.0, 0.1671], ["Ga", 0.5, 0.75, 0.1671], ["In", 0.75, 0.5, 0.1671], ["As", 0.1151, 0.125, 0.1253], ["As", 0.385, 0.375, 0.1253], ["As", 0.1151, 0.625, 0.1253], ["As", 0.385, 0.875, 0.1253], ["As", 0.6151, 0.125, 0.1253], ["As", 0.885, 0.375, 0.1253], ["As", 0.6151, 0.625, 0.1253], ["As", 0.885, 0.875, 0.1253], ["Ga", 0.9965, 0.0013, 0.0854], ["In", 0.2479, 0.2549, 0.0803], ["Ga", 0.9966, 0.5013, 0.0826], ["In", 0.2537, 0.7516, 0.0818], ["Ga", 0.4892, 0.0038, 0.0811], ["In", 0.7462, 0.2536, 0.0827], ["Ga", 0.4908, 0.5034, 0.084], ["In", 0.7398, 0.7642, 0.0846], ["As", 0.102, 0.376, 0.0382], ["As", 0.3748, 0.1224, 0.0343], ["As", 0.1069, 0.8774, 0.0439], ["As", 0.3888, 0.6226, 0.0382], ["As", 0.6015, 0.3812, 0.0415], ["As", 0.8791, 0.121, 0.0414], ["As", 0.6089, 0.8804, 0.0384], ["As", 0.8637, 0.6298, 0.0452], ["Ga", 0.9224, 0.2969, 0.003], ["In", 0.1595, 0.067, 0.0048], ["Ga", 0.9953, 0.7298, 0.0063], ["In", 0.23, 0.518, 0.9977], ["Ga", 0.541, 0.2175, 0.0022], ["In", 0.7296, 0.0186, 0.9958], ["Ga", 0.5231, 0.738, 0.9955], ["In", 0.7211, 0.519, 0.9994], ["Al", 0.9034, 0.2554, 0.7071], ["N", 0.2355, 0.647, 0.6683], ["N", 0.3487, 0.107, 0.7601], ["B", 0.6266, 0.2881, 0.5309], ["B", 0.4708, 0.0335, 0.8578], ["B", 0.3065, 0.2231, 0.7467], ["N", 0.7055, 0.0769, 0.6626], ["Al", 0.8576, 0.9071, 0.4935], ["Al", 0.9184, 0.0659, 0.8732], ["Al", 0.7839, 0.9995, 0.7877], ["B", 0.9395, 0.8275, 0.7743], ["N", 0.3605, 0.3936, 0.8645], ["N", 0.899, 0.2355, 0.9525], ["N", 0.9115, 0.9386, 0.7577], ["Al", 0.7095, 0.1446, 0.7169], ["N", 0.097, 0.1746, 0.4406], ["N", 0.5774, 0.0392, 0.838], ["N", 0.6589, 0.0882, 0.7676], ["N", 0.444, 0.7772, 0.6626], ["N", 0.0041, 0.7744, 0.6654], ["B", 0.7125, 0.6349, 0.6964], ["B", 0.2607, 0.0295, 0.7747], ["Al", 0.0267, 0.3406, 0.8669], ["N", 0.4716, 0.0772, 0.5567], ["Al", 0.4258, 0.411, 0.4871], ["N", 0.5387, 0.4745, 0.6004], ["B", 0.2401, 0.8166, 0.5827], ["N", 0.5856, 0.7942, 0.5884], ["N", 0.2451, 0.2646, 0.8268], ["B", 0.0602, 0.3563, 0.5852], ["Al", 0.0029, 0.6569, 0.8019], ["N", 0.3929, 0.1001, 0.4925], ["N", 0.8136, 0.686, 0.9149], ["Al", 0.5049, 0.0943, 0.7517], ["B", 0.8692, 0.8937, 0.5757], ["B", 0.2033, 0.1889, 0.5856], ["N", 0.4086, 0.326, 0.4408], ["N", 0.477, 0.5003, 0.788], ["N", 0.4032, 0.5213, 0.9301], ["N", 0.7947, 0.4908, 0.8515], ["N", 0.7574, 0.3821, 0.639], ["Al", 0.0418, 0.8188, 0.858], ["B", 0.7066, 0.4354, 0.8798], ["Al", 0.5882, 0.7477, 0.6447], ["N", 0.0639, 0.6388, 0.6012], ["Al", 0.5475, 0.1069, 0.6591], ["Al", 0.7742, 0.0831, 0.6131], ["Al", 0.9262, 0.5686, 0.5977], ["N", 0.3833, 0.3133, 0.736], ["B", 0.2834, 0.7248, 0.8802], ["Al", 0.0855, 0.5821, 0.5552], ["Al", 0.0914, 0.9413, 0.93], ["N", 0.7329, 0.3617, 0.91], ["B", 0.1696, 0.9909, 0.6198], ["Al", 0.1953, 0.8025, 0.8056], ["Al", 0.3684, 0.6801, 0.6952], ["N", 0.8668, 0.4362, 0.9848], ["Al", 0.1496, 0.3877, 0.7226], ["N", 0.5125, 0.5241, 0.4659], ["Al", 0.8833, 0.8293, 0.9259], ["Al", 0.0323, 0.1603, 0.6321], ["B", 0.732, 0.3848, 0.7435], ["N", 0.9768, 0.9211, 0.8913], ["B", 0.3317, 0.127, 0.8974], ["B", 0.4485, 0.0087, 0.5242], ["N", 0.844, 0.9344, 0.6883], ["N", 0.5249, 0.3016, 0.8142], ["Al", 0.8929, 0.5827, 0.8811], ["B", 0.864, 0.3164, 0.6234], ["N", 0.1301, 0.417, 0.5551], ["N", 0.6238, 0.6027, 0.6647], ["B", 0.3693, 0.0232, 0.4657], ["B", 0.3175, 0.8104, 0.9534], ["N", 0.3226, 0.7558, 0.4837], ["B", 0.7174, 0.6737, 0.9348], ["N", 0.2215, 0.5039, 0.7482], ["Al", 0.8701, 0.3902, 0.9356], ["N", 0.8803, 0.7621, 0.4705], ["N", 0.8669, 0.1184, 0.7266], ["N", 0.9929, 0.9312, 0.4657], ["N", 0.0962, 0.2425, 0.5948], ["N", 0.716, 0.6344, 0.5186], ["N", 0.1058, 0.6438, 0.9735], ["N", 0.4515, 0.5476, 0.7082], ["N", 0.8403, 0.8256, 0.5453], ["Al", 0.3945, 0.251, 0.8394], ["N", 0.1695, 0.6453, 0.8027], ["N", 0.4879, 0.6191, 0.5451], ["Al", 0.1329, 0.2247, 0.7946], ["N", 0.4563, 0.892, 0.5165], ["B", 0.0105, 0.2493, 0.4408], ["Al", 0.8664, 0.6835, 0.5144], ["Al", 0.1453, 0.5821, 0.8521], ["N", 0.0156, 0.1933, 0.8938], ["N", 0.1463, 0.4314, 0.8565], ["N", 0.6959, 0.6561, 0.8161], ["N", 0.7796, 0.0939, 0.8987], ["N", 0.2922, 0.2199, 0.921], ["B", 0.1142, 0.7593, 0.9585], ["N", 0.0391, 0.8481, 0.8053], ["N", 0.9394, 0.2571, 0.6562], ["N", 0.9025, 0.0751, 0.8207], ["B", 0.7513, 0.2553, 0.565], ["B", 0.2878, 0.5459, 0.9226], ["B", 0.5445, 0.5193, 0.684], ["N", 0.0052, 0.8194, 0.9583], ["B", 0.1068, 0.6297, 0.4727], ["N", 0.7394, 0.9884, 0.4807], ["N", 0.0921, 0.5155, 0.4603], ["N", 0.774, 0.2487, 0.8198], ["N", 0.8267, 0.6464, 0.6839], ["N", 0.8214, 0.2257, 0.5956], ["B", 0.2013, 0.5381, 0.6687], ["N", 0.2145, 0.4552, 0.9403], ["Al", 0.7119, 0.7202, 0.5657], ["Al", 0.3667, 0.4617, 0.748], ["B", 0.6236, 0.9283, 0.8339], ["N", 0.9792, 0.285, 0.818], ["N", 0.7665, 0.9183, 0.9454], ["Al", 0.5242, 0.3067, 0.717], ["N", 0.8967, 0.7203, 0.7719], ["N", 0.771, 0.5953, 0.5919], ["N", 0.961, 0.4105, 0.6077], ["B", 0.7061, 0.3635, 0.6745], ["B", 0.5992, 0.0866, 0.5647], ["N", 0.0227, 0.5202, 0.7757], ["N", 0.2822, 0.2547, 0.5627], ["N", 0.1938, 0.864, 0.6132], ["N", 0.6195, 0.3728, 0.7548], ["B", 0.2614, 0.7158, 0.5167], ["B", 0.6368, 0.9018, 0.6064], ["N", 0.5772, 0.8209, 0.8494], ["B", 0.4322, 0.8872, 0.655], ["Al", 0.844, 0.3852, 0.8122], ["N", 0.2064, 0.8387, 0.9501], ["N", 0.6089, 0.5069, 0.8663], ["N", 0.4249, 0.136, 0.8726], ["N", 0.4215, 0.7714, 0.9561], ["N", 0.286, 0.9002, 0.7764], ["Al", 0.7377, 0.2169, 0.93], ["Al", 0.0176, 0.0019, 0.792], ["Al", 0.3342, 0.371, 0.9164], ["N", 0.0784, 0.0203, 0.6443], ["N", 0.2958, 0.7619, 0.555], ["Al", 0.4052, 0.2101, 0.5359], ["B", 0.6913, 0.5634, 0.8418], ["B", 0.5058, 0.544, 0.5731], ["N", 0.5184, 0.2965, 0.5102], ["B", 0.9867, 0.1734, 0.9349], ["B", 0.245, 0.3678, 0.847], ["N", 0.9269, 0.3274, 0.4379], ["B", 0.6691, 0.7729, 0.8253], ["N", 0.9336, 0.565, 0.5392], ["Al", 0.4804, 0.4605, 0.841], ["N", 0.4409, 0.9941, 0.6449], ["N", 0.9875, 0.3903, 0.7179], ["N", 0.6551, 0.0086, 0.5879], ["N", 0.0707, 0.0889, 0.9513], ["N", 0.5768, 0.398, 0.6763], ["N", 0.8849, 0.9604, 0.6051], ["B", 0.3582, 0.8263, 0.76], ["Al", 0.96, 0.9185, 0.6526], ["B", 0.2851, 0.9316, 0.8722], ["N", 0.1673, 0.6344, 0.5122], ["Al", 0.0912, 0.5404, 0.9292], ["N", 0.6226, 0.6522, 0.9557], ["B", 0.1452, 0.5516, 0.7737], ["N", 0.2958, 0.3999, 0.5123], ["B", 0.998, 0.8094, 0.4605], ["N", 0.6677, 0.6424, 0.7337], ["N", 0.5491, 0.1581, 0.7075], ["N", 0.186, 0.2543, 0.7459], ["N", 0.387, 0.926, 0.4471], ["Al", 0.3925, 0.0903, 0.6069], ["Al", 0.1261, 0.7257, 0.6381], ["Al", 0.7854, 0.5041, 0.5447], ["B", 0.4629, 0.819, 0.8622], ["Al", 0.7759, 0.6285, 0.7697], ["N", 0.2386, 0.0768, 0.5991], ["N", 0.5965, 0.1167, 0.4412], ["B", 0.9486, 0.458, 0.7507], ["B", 0.9126, 0.7146, 0.6772], ["Al", 0.1659, 0.4691, 0.5021], ["N", 0.4119, 0.7389, 0.7451], ["Al", 0.5776, 0.5965, 0.5029], ["N", 0.4043, 0.9278, 0.8626], ["N", 0.6484, 0.1636, 0.9702], ["N", 0.8232, 0.4557, 0.7636], ["B", 0.7629, 0.0034, 0.9203], ["N", 0.0028, 0.6641, 0.8566], ["N", 0.2419, 0.0268, 0.8937], ["Al", 0.1593, 0.1498, 0.9107], ["N", 0.1523, 0.0673, 0.788], ["N", 0.6583, 0.1834, 0.5495], ["Al", 0.523, 0.3465, 0.6287], ["B", 0.6717, 0.0533, 0.4628], ["B", 0.5428, 0.3887, 0.7852], ["Al", 0.4958, 0.2142, 0.4642], ["B", 0.879, 0.9981, 0.7219], ["B", 0.7415, 0.9578, 0.667], ["N", 0.2145, 0.8235, 0.8619], ["N", 0.2218, 0.6284, 0.8985], ["Al", 0.4769, 0.6511, 0.9206], ["N", 0.9712, 0.4657, 0.9058], ["B", 0.8838, 0.1998, 0.8185], ["N", 0.4841, 0.2061, 0.6237], ["N", 0.1633, 0.4316, 0.6697], ["N", 0.7204, 0.8811, 0.8133], ["B", 0.2403, 0.357, 0.546], ["Al", 0.4594, 0.7756, 0.5554], ["Al", 0.5239, 0.6222, 0.752], ["N", 0.681, 0.8723, 0.6437], ["N", 0.085, 0.7314, 0.4524], ["Al", 0.6369, 0.1779, 0.8139], ["B", 0.3938, 0.8507, 0.484], ["Al", 0.0139, 0.3974, 0.6614], ["Al", 0.6858, 0.5156, 0.6248], ["N", 0.4048, 0.721, 0.8784], ["N", 0.7563, 0.3154, 0.7085], ["N", 0.7232, 0.3609, 0.542]]}, "definitions": "The barrier for holes is the channel's valence edge less the insulator's, and that for electrons is the insulator's conduction edge less the channel's. By our own rule, the glass's valence edge passes over one filled level for every 20 anions, which in oxides usually puts it 0.2 to 0.7 eV under the highest, and with nitrogen can put it further. Its conduction edge passes over up to as many empty levels that are spread over fewer than ten atoms.", "notes_on_the_results": {"why_null": "Most of this design's stacks have no gap, so charge can cross their interfaces and pin the line-up. The mean barriers are left null, as are those of each stack with no gap."}, "run_times": ["r²SCAN and HSE06 on the channel's crystal in our DFT code (8 atoms): 279 s on 16 vCPUs (AMD EPYC).", "melt, quench and vibrations of the glass with PET-MAD, 6 runs (148 atoms): 2,502 to 3,909 s each on 4 vCPUs (AMD EPYC, Intel Xeon).", "r²SCAN relaxation of the glass in our DFT code, 6 runs (148 atoms): 142 to 265 s each on 16 vCPUs (AMD EPYC, Intel Xeon).", "levels of the glass in our DFT code, once with HSE06 and twice with dielectric-dependent PBE0, 6 runs (148 atoms): 156 to 377 s each on 16 vCPUs (AMD EPYC, Intel Xeon).", "melt and quench of the insulator on the channel with PET-MAD, 10 runs (308 atoms): 1,417 to 2,510 s each on 16 vCPUs (AMD EPYC).", "r²SCAN relaxation of the stack in our DFT code, 10 runs (308 atoms): 220 to 495 s each on 16 vCPUs (AMD EPYC, Intel Xeon)."]}